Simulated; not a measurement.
{"formula": "C10H8MnO6", "space_group": "C2/c", "property": "orbital make-up of the electronic states", "method": {"name": "r²SCAN+rVV10, with Löwdin's projections of the states", "program": "our DFT code", "known_error": "In our tests on 61 crystals, our DFT code and VASP agreed within 0.05 eV on a centre and 1 point on a share nine times in ten, but another choice of orbitals often changes a share by 10 to 60% of itself, and typically moves a centre by 0.1 eV, or by 0.3 for an early metal's d and 0.7 for a metal's p."}, "notes": ["Our DFT code projects the states on free atoms' orbitals, made orthogonal by Löwdin's method, and our own script averages over energy, so counts and shares are approximate.", "A shell's centre is the mean energy of the middle 80% of its filled states, over all its element's atoms, and its marks are the means around their 10% and 90% points. Its count includes its share of the bonds, so a formally empty shell has one too.", "What a shell has below the lowest energy that is counted, as in the 2s bands of N, O and F, is left out, so its count can be short.", "Energies are from the valence-band top, and states are counted down to −12 eV. A shell may have gaps between its marks, so its centre is a mean and needn't be a level. Weight in a distant band can pull a mark far out, and the centre too.", "The shares of the highest filled and the lowest empty state are means over any states that are degenerate with them. Those within 0.3 eV can differ, since a flatter band nearby can outweigh that state.", "The rest of the states lies in shells that aren't named, such as most elements' outer s, or in no orbital, as between the atoms. Most metals' empty p shells aren't projected on, so their neighbours' counts and shares take in part of that weight.", "The remaining notes are on the crystal's structure and ground state.", "Without a U, the gap in r²SCAN+rVV10 of a compound with moments on an open d shell can be several times too narrow.", "r²SCAN+rVV10 can choose the wrong magnetic order, or give one to a crystal that really has none."], "values": {"filled_shells": {"Mn 3d": {"electrons_per_atom": 5.2, "centre_eV": -1.58, "lower_mark_eV": -4.5, "upper_mark_eV": -0.1}, "H 1s": {"electrons_per_atom": 0.6, "centre_eV": -6.18, "lower_mark_eV": -9.7, "upper_mark_eV": -3.8}, "C 2p": {"electrons_per_atom": 2.4, "centre_eV": -6.08, "lower_mark_eV": -9.6, "upper_mark_eV": -2.2}, "O 2p": {"electrons_per_atom": 4.5, "centre_eV": -4.84, "lower_mark_eV": -8.6, "upper_mark_eV": -1.7}}, "shares_within_0.3_eV_of_the_valence_band_top_percent": {"Mn 3d": 59, "O 2p": 29, "C 2p": 8, "the rest": 3}, "shares_within_0.3_eV_of_the_conduction_band_bottom_percent": {"C 2p": 71, "O 2p": 21, "Mn 3d": 3, "H 1s": 1, "the rest": 4}, "shares_of_the_highest_filled_state_percent": {"Mn 3d": 62, "O 2p": 27, "C 2p": 7, "the rest": 4}, "shares_of_the_lowest_empty_state_percent": {"C 2p": 72, "O 2p": 20, "Mn 3d": 3, "the rest": 5}}, "structure": {"cell": {"a": 16.601, "b": 8.506, "c": 7.215, "beta": 98.23}, "sites": [["Mn", "4e", 0, 0.0892, 0.25], ["H", "8f", 0.0469, 0.3945, 0.0245], ["H", "8f", 0.1336, 0.5066, 0.1258], ["H", "8f", 0.1465, 0.3256, 0.006], ["H", "8f", 0.2453, 0.1019, 0.7907], ["C", "8f", 0.1011, 0.1282, 0.6085], ["C", "8f", 0.1092, 0.3889, 0.0947], ["C", "8f", 0.1759, 0.1952, 0.5478], ["C", "8f", 0.1767, 0.2787, 0.3794], ["C", "8f", 0.2492, 0.168, 0.6644], ["O", "8f", 0.0313, 0.1619, 0.5206], ["O", "8f", 0.1051, 0.3041, 0.2648], ["O", "8f", 0.1093, 0.0363, 0.747]], "relaxed_in": "r²SCAN+rVV10", "starting_structure": "a measured one from the Crystallography Open Database"}, "ground_state": {"method": "r²SCAN+rVV10", "program": "our DFT code", "energy_above_hull_meV_per_atom": 239, "magnetic_order": "antiferromagnetic"}, "run_times": {"this_property": ["Our DFT code, r²SCAN+rVV10 single point with density of states (50 atoms, 4×4×4 k-mesh, 8×8×8 k-mesh for the density of states, spin-polarised): 7.9 min on 16 vCPUs (AMD EPYC)."]}}